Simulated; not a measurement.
{"formula": "Tl3SbS4", "space_group": "P-1", "property": "large polarons", "method": {"name": "r²SCAN+rVV10, by Fröhlich's model and Feynman's solution of it, from the band masses, the Born charges and the vibrations at Γ, with the response to a field in r²SCAN", "program": "dft", "known_error": "In our tests on six simple semiconductors and halides, the electrons' coupling lay within 20% of the value that follows from measurements in five (listed by Devreese, arXiv:cond-mat/0004497) and was half of it in CuCl (whose measured phonon we took from memory), and holes, edges of d or f bands and compounds of Pb, Bi or Po weren't tested."}, "notes": ["Spin–orbit coupling is left out. Where an edge is made of the levels of Tl or Sb, other than s levels, it can change that carrier's mass severalfold, and the other values change with the mass.", "Masses are in electron masses, at the polar phonons' energy from each band edge, and α is the Fröhlich coupling. The model leaves out short-range forces, which can trap a carrier whatever its α.", "Here k is in the reciprocal vectors of the cell that is given.", "The remaining notes are on the crystal's structure and ground state.", "A measured crystal that otherwise matches it is reported with a distortion to a lower symmetry, which the calculated one lacks.", "The gap in r²SCAN+rVV10 is typically 20 to 30% too narrow, by our tests."], "structure": {"cell": {"a": 6.261, "b": 6.353, "c": 11.623, "alpha": 94.55, "beta": 98.6, "gamma": 103.88}, "sites": [["Tl", "2i", 0.0409, 0.0566, 0.2875], ["Tl", "2i", 0.2281, 0.7766, 0.006], ["Tl", "2i", 0.291, 0.7611, 0.4867], ["Sb", "2i", 0.442, 0.4784, 0.7567], ["S", "2i", 0.1866, 0.5456, 0.2289], ["S", "2i", 0.2444, 0.3135, 0.5683], ["S", "2i", 0.2816, 0.2978, 0.9037], ["S", "2i", 0.4433, 0.8485, 0.7732]], "relaxed_in": "r²SCAN+rVV10", "starting_structure": "a measured one from the Crystallography Open Database"}, "values": {"electron_frohlich_coupling": 1.53, "electron_polaron_binding_meV": 28, "electron_polaron_mass_m_e": 0.48, "hole_frohlich_coupling": null, "hole_polaron_binding_meV": null, "hole_polaron_mass_m_e": null, "mean_longitudinal_polar_phonon_meV": 18}, "ground_state": {"method": "r²SCAN+rVV10", "program": "dft", "energy_above_hull_meV_per_atom": 0, "magnetic_order": "none"}, "notes_on_the_results": {"notes": ["ε∞ is 7.49 and ε₀ is 22.5, and 1/ε∞ − 1/ε₀, as a mean over directions, is 0.0890. The longitudinal polar modes that screen most lie between 10 and 45 meV. One mean stands for them only roughly.", "Electrons, at a point near k = (0.3, 0.31, −0.34): the conductivity mass is 0.36, and α uses ⟨√m⟩² = 0.36. Summed over the polar modes, α is 1.53, and with a mean phonon of 18 meV the length √(ħ/2mω) is 24.3 Å. The polaron is bound by 28.2 meV, and its mass is 0.48.", "Holes, at a point near k = (0.53, −0.14, 0.02): the conductivity mass is 0.88, and α uses ⟨√m⟩² = 1.2. Summed over the polar modes, α is 2.80, and with a mean phonon of 18 meV the length √(ħ/2mω) is 13.4 Å. The polaron is bound by 52.0 meV, and its mass is 2.1. With the band's anisotropy, the coupling adds to the polaron's mass, to first order, as α = 3.98 would in a round band. By direction and band, the masses run from about 0.45 to 22 or more, so one mass stands for them only roughly. The conductivity mass and the polaron's mass are unsure, since they depend on how the band is interpolated and averaged between the calculated directions. The band is no ellipsoid, and by a rough estimate its warping could change the polaron's mass by over a fifth. None of these numbers for the holes counts as a value, since in some directions their band turns back short of the energy at which its mass is fitted, so that the fitted masses jump from one direction to the next, and since in r²SCAN+rVV10 another valley at a point near k = (0.39, 0.37, 0.03), or a flat stretch of the band, lies within 0.05 eV of their edge, and the model leaves that out.", "Each band within 0.12 eV of an edge is calculated out to 0.4 Å⁻¹ from it, and interpolated smoothly between the calculated directions. The conductivity mass is from the carriers' mean squared speed in those bands, by Boltzmann's weights. Their kT is set to two fifths of the phonons' energy, so that a parabolic band's current would be carried at that energy.", "For the coupling and the range of masses, a band is taken as a parabola in each direction, which understates α and the polaron's mass where it flattens further out. Where it doesn't reach the phonons' energy, the parabola is fitted where it comes nearest to that, and is rough. In the coupling, a split-off band counts by its Boltzmann factor at 300 K, or is left out if it's over 0.04 eV away and flat in some direction. A polaron's mass is the conductivity mass times the factor that Feynman's whole solution gives for the ellipsoid that best fits its band.", "The remaining notes are on the crystal's structure and ground state.", "The crystal's relaxation began in space group P1 with 16 atoms in the primitive cell, and ended within 0.03 Å of the higher symmetry of space group P-1."]}, "run_times": {"this_property": ["r²SCAN+rVV10 finite-difference Γ-point phonons with their ground state (16 atoms, 40 k-points): 7.8 min on 16 vCPUs (AMD EPYC).", "r²SCAN DFPT permittivity and Born charges with their ground state (16 atoms, 40 k-points, further k-points of its own for the field's response): 90 s on 16 vCPUs (AMD EPYC).", "r²SCAN+rVV10 single point with band energies, 4 runs (16 atoms, 24 k-points): from 8 s (bands at 15 k-points) to 55 s (bands at 393 k-points) on 16 vCPUs (AMD EPYC), summing to 2.1 min.", "r²SCAN+rVV10 single point with band energies, 2 runs (16 atoms, 24 k-points, bands at 1 k-point): 17 to 20 s each on 4 vCPUs (AMD EPYC).", "Together these used 3.1 vCPU-hours."]}}